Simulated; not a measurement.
{"formula": "Na(H3PO4)(HSO4)", "space_group": "P2_1", "property": "phonon spectrum", "method": {"name": "harmonic phonons by finite displacements in r²SCAN+rVV10", "program": "The DFT code for the forces and phonopy 4.13 for the interpolation, with our own scripts for the force constants and sums", "known_error": "In our tests of r²SCAN on insulators without moments, the highest optical frequency at Γ, without any longitudinal shift, was typically 1.3% from the measured one (91 crystals) and the entropy at 298 K 1.2% (62), with nine in ten within about 6 and 4%, but one soft polar mode was 30% too low."}, "notes": ["The force constants are from frozen waves at 8 distinct wavevectors, on a superlattice that is at least 10 Å across.", "The LO–TO splitting is from Born charges and ε∞ found by perturbation theory with r²SCAN.", "The optical frequencies at Γ are without the shift of the longitudinal modes.", "The sums over the modes are given whether or not the crystal survives to each temperature, and leave out anharmonicity and thermal expansion.", "An instability between the calculated wavevectors could be missed, as could a weak one to a uniform strain.", "The Debye temperature is that of a Debye spectrum with the same mean frequency, and can lie far from the usual one, which rests on the sound waves.", "The dispersion's lines are in the reciprocal axes of the conventional cell, and run from Γ up to the wave that doubles the primitive cell. A point with * is interpolated, which is least sure for the lowest branches, and can make a real mode imaginary. At ζ = 0 the longitudinal modes have their shift for that direction.", "Wavevectors q are in the reciprocal axes of the conventional cell.", "The remaining notes are on the crystal's structure and ground state.", "The gap in r²SCAN+rVV10 is typically 20 to 30% too narrow, by our tests."], "caution": "Some of these results are doubtful; see the notes after them.", "structure": {"cell": {"a": 5.416, "b": 6.71, "c": 8.483, "beta": 96.43}, "sites": [["Na", "2a", 0.0133, 0, 0.4461], ["H", "2a", 0.0884, 0.6398, 0.927], ["H", "2a", 0.1552, 0.5504, 0.2476], ["H", "2a", 0.4325, 0.0427, 0.868], ["H", "2a", 0.4556, 0.516, 0.7761], ["P", "2a", 0.1235, 0.251, 0.8803], ["S", "2a", 0.4588, 0.2676, 0.3613], ["O", "2a", 0.0105, 0.6374, 0.2664], ["O", "2a", 0.0466, 0.7643, 0.9853], ["O", "2a", 0.1799, 0.4596, 0.8286], ["O", "2a", 0.2862, 0.2766, 0.4802], ["O", "2a", 0.2798, 0.7684, 0.5791], ["O", "2a", 0.3622, 0.1361, 0.9429], ["O", "2a", 0.3999, 0.0609, 0.2801], ["O", "2a", 0.3999, 0.4234, 0.2396]], "relaxed_in": "r²SCAN+rVV10", "starting_structure": "a calculated one from the Materials Project"}, "values": {"has_imaginary_modes": false, "highest_frequency_cm-1": 3177, "optical_frequencies_at_gamma_cm-1": [64, 71, 81, 83, 86, 104, 106, 108, 109, 119, 124, 133, 140, 144, 152, 159, 173, 179, 183, 204, 212, 213, 218, 224, 238, 238, 253, 360, 366, 384, 387, 400, 409, 448, 452, 480, 487, 488, 509, 516, 530, 570, 571, 589, 592, 594, 603, 698, 698, 741, 750, 777, 780, 811, 822, 881, 885, 897, 905, 1012, 1017, 1018, 1030, 1037, 1061, 1086, 1144, 1178, 1179, 1181, 1189, 1202, 1205, 1243, 1246, 1275, 1283, 1375, 1377, 2833, 2872, 2930, 2931, 2983, 3004, 3126, 3151], "highest_longitudinal_frequency_at_gamma_cm-1": 3177, "frequencies_at_zone_boundary_cm-1": {"q = (0, 1/2, 0)": [41, 41, 68, 68, 79, 79, 87, 87, 97, 97, 106, 106, 123, 123, 136, 136, 150, 150, 157, 157, 195, 195, 201, 201, 220, 220, 239, 239, 247, 247, 365, 365, 381, 381, 404, 404, 455, 455, 486, 486, 505, 505, 511, 511, 570, 570, 592, 592, 603, 603, 699, 699, 750, 750, 774, 774, 817, 817, 896, 896, 897, 897, 1018, 1018, 1024, 1024, 1070, 1070, 1128, 1128, 1178, 1178, 1191, 1191, 1210, 1210, 1253, 1253, 1272, 1272, 1381, 1381, 2854, 2854, 2938, 2938, 3024, 3024, 3161, 3161], "q = (0, 0, 1/2)": [42, 48, 55, 58, 66, 75, 81, 86, 94, 95, 105, 117, 121, 125, 130, 134, 136, 157, 171, 173, 185, 188, 201, 208, 214, 226, 229, 236, 245, 253, 362, 367, 385, 389, 403, 406, 446, 453, 481, 487, 490, 509, 525, 530, 571, 575, 589, 592, 593, 604, 698, 699, 746, 748, 778, 789, 821, 822, 881, 891, 892, 907, 1013, 1019, 1032, 1034, 1040, 1064, 1089, 1141, 1181, 1181, 1186, 1202, 1210, 1219, 1242, 1254, 1271, 1295, 1375, 1378, 2833, 2905, 2933, 2933, 2984, 3008, 3133, 3159], "q = (1/2, 1/2, 0)": [51, 51, 71, 71, 83, 83, 96, 96, 107, 107, 113, 113, 131, 131, 135, 135, 143, 143, 168, 168, 191, 191, 200, 200, 217, 217, 237, 237, 254, 254, 366, 366, 383, 383, 401, 401, 450, 450, 487, 487, 505, 505, 516, 516, 570, 570, 593, 593, 602, 602, 713, 713, 739, 739, 762, 762, 827, 827, 890, 890, 898, 898, 996, 996, 1030, 1030, 1073, 1073, 1110, 1110, 1164, 1164, 1187, 1187, 1205, 1205, 1269, 1269, 1284, 1284, 1386, 1386, 2849, 2849, 2947, 2947, 3065, 3065, 3110, 3110], "q = (0, 1/2, 1/2)": [54, 54, 70, 70, 77, 77, 88, 88, 94, 94, 103, 103, 121, 121, 131, 131, 152, 152, 166, 166, 186, 186, 203, 203, 224, 224, 235, 235, 248, 248, 364, 364, 381, 381, 404, 404, 455, 455, 488, 488, 505, 505, 511, 511, 570, 570, 592, 592, 602, 602, 699, 699, 749, 749, 774, 774, 818, 818, 895, 895, 897, 897, 1018, 1018, 1025, 1025, 1070, 1070, 1115, 1115, 1180, 1180, 1193, 1193, 1212, 1212, 1251, 1251, 1274, 1274, 1381, 1381, 2855, 2855, 2939, 2939, 3024, 3024, 3148, 3148], "q = (1/2, 0, 1/2)": [55, 62, 64, 65, 79, 84, 89, 94, 106, 112, 116, 122, 127, 131, 139, 140, 142, 148, 159, 166, 175, 186, 193, 208, 218, 220, 221, 232, 249, 259, 362, 368, 383, 385, 400, 411, 454, 460, 480, 495, 497, 511, 518, 534, 570, 571, 590, 594, 595, 605, 715, 719, 736, 751, 757, 766, 819, 833, 885, 885, 894, 904, 1001, 1006, 1033, 1036, 1052, 1067, 1094, 1126, 1162, 1173, 1186, 1189, 1196, 1213, 1256, 1257, 1285, 1298, 1381, 1392, 2836, 2851, 2970, 2974, 3008, 3054, 3108, 3144], "q = (1/2, 0, 0)": [63, 66, 70, 76, 84, 87, 87, 99, 101, 107, 109, 116, 119, 133, 137, 144, 144, 148, 160, 165, 176, 176, 201, 201, 212, 221, 227, 238, 248, 258, 361, 370, 382, 385, 404, 406, 455, 459, 480, 493, 503, 510, 523, 532, 568, 571, 592, 594, 595, 604, 715, 718, 736, 746, 757, 772, 818, 835, 878, 892, 894, 904, 996, 1012, 1031, 1037, 1052, 1068, 1096, 1132, 1165, 1167, 1186, 1187, 1194, 1210, 1248, 1273, 1278, 1297, 1378, 1398, 2834, 2853, 2968, 2979, 3015, 3056, 3114, 3129], "q = (1/2, 1/2, 1/2)": [64, 64, 69, 69, 80, 80, 91, 91, 102, 102, 116, 116, 128, 128, 134, 134, 148, 148, 163, 163, 192, 192, 206, 206, 217, 217, 231, 231, 257, 257, 366, 366, 382, 382, 402, 402, 450, 450, 487, 487, 505, 505, 517, 517, 569, 569, 593, 593, 602, 602, 714, 714, 740, 740, 760, 760, 827, 827, 891, 891, 897, 897, 996, 996, 1030, 1030, 1073, 1073, 1104, 1104, 1166, 1166, 1189, 1189, 1205, 1205, 1269, 1269, 1284, 1284, 1386, 1386, 2849, 2849, 2947, 2947, 3065, 3065, 3110, 3110]}, "dispersion_cm-1": {"(ζ, 0, 0)": {"ζ = 0": [0, 0, 0, 64, 71, 81, 83, 86, 104, 106, 108, 110, 119, 124, 133, 140, 144, 152, 159, 173, 183, 188, 205, 212, 213, 218, 232, 238, 244, 259, 360, 368, 384, 387, 400, 411, 452, 452, 480, 487, 508, 509, 525, 530, 571, 571, 589, 591, 594, 604, 698, 713, 741, 752, 777, 780, 822, 828, 881, 886, 897, 905, 1012, 1018, 1030, 1036, 1037, 1075, 1086, 1147, 1179, 1179, 1182, 1189, 1203, 1205, 1243, 1258, 1283, 1289, 1375, 1392, 2833, 2879, 2931, 2983, 3004, 3027, 3126, 3154], "ζ = 1/4*": [41, 48, 60, 69, 79, 83, 88, 93, 98, 106, 110, 114, 118, 126, 132, 135, 145, 151, 159, 178, 179, 186, 204, 204, 211, 219, 227, 235, 250, 259, 360, 369, 383, 386, 401, 408, 452, 457, 483, 487, 505, 510, 523, 531, 569, 571, 590, 592, 596, 604, 706, 714, 739, 754, 765, 775, 820, 832, 880, 888, 896, 905, 1003, 1017, 1027, 1037, 1046, 1072, 1091, 1140, 1170, 1173, 1185, 1190, 1196, 1208, 1247, 1264, 1282, 1294, 1376, 1395, 2834, 2863, 2952, 2981, 3012, 3039, 3120, 3143], "ζ = 1/2": [63, 66, 70, 76, 84, 87, 87, 99, 101, 107, 109, 116, 119, 133, 137, 144, 144, 148, 160, 165, 176, 176, 201, 201, 212, 221, 227, 238, 248, 258, 361, 370, 382, 385, 404, 406, 455, 459, 480, 493, 503, 510, 523, 532, 568, 571, 592, 594, 595, 604, 715, 718, 736, 746, 757, 772, 818, 835, 878, 892, 894, 904, 996, 1012, 1031, 1037, 1052, 1068, 1096, 1132, 1165, 1167, 1186, 1187, 1194, 1210, 1248, 1273, 1278, 1297, 1378, 1398, 2834, 2853, 2968, 2979, 3015, 3056, 3114, 3129]}, "(0, ζ, 0)": {"ζ = 0": [0, 0, 0, 64, 71, 81, 83, 88, 104, 106, 109, 109, 120, 124, 135, 140, 144, 159, 159, 173, 179, 185, 204, 213, 215, 222, 224, 238, 244, 253, 364, 366, 385, 387, 401, 409, 448, 457, 481, 487, 488, 509, 516, 532, 570, 574, 589, 594, 601, 603, 698, 698, 749, 750, 777, 780, 811, 823, 885, 894, 897, 906, 1012, 1017, 1022, 1031, 1061, 1077, 1123, 1144, 1178, 1179, 1181, 1199, 1201, 1218, 1244, 1246, 1275, 1285, 1377, 1381, 2849, 2872, 2930, 2940, 3004, 3033, 3151, 3175], "ζ = 1/4*": [27, 45, 56, 61, 66, 74, 82, 94, 96, 97, 107, 110, 119, 129, 134, 141, 145, 156, 164, 164, 187, 191, 193, 206, 221, 222, 237, 238, 243, 249, 364, 365, 383, 384, 402, 407, 452, 457, 483, 487, 492, 508, 514, 524, 570, 573, 590, 593, 602, 603, 698, 699, 749, 750, 775, 777, 813, 822, 889, 895, 897, 904, 1015, 1019, 1021, 1028, 1063, 1075, 1123, 1137, 1177, 1179, 1185, 1196, 1206, 1215, 1248, 1249, 1273, 1281, 1379, 1381, 2849, 2864, 2934, 2939, 3012, 3031, 3153, 3171], "ζ = 1/2": [41, 41, 68, 68, 79, 79, 87, 87, 97, 97, 106, 106, 123, 123, 136, 136, 150, 150, 157, 157, 195, 195, 201, 201, 220, 220, 239, 239, 247, 247, 365, 365, 381, 381, 404, 404, 455, 455, 486, 486, 505, 505, 511, 511, 570, 570, 592, 592, 603, 603, 699, 699, 750, 750, 774, 774, 817, 817, 896, 896, 897, 897, 1018, 1018, 1024, 1024, 1070, 1070, 1128, 1128, 1178, 1178, 1191, 1191, 1210, 1210, 1253, 1253, 1272, 1272, 1381, 1381, 2854, 2854, 2938, 2938, 3024, 3024, 3161, 3161]}, "(0, 0, ζ)": {"ζ = 0": [0, 0, 0, 64, 71, 81, 85, 86, 104, 107, 108, 111, 119, 133, 133, 140, 144, 152, 166, 175, 179, 183, 205, 212, 213, 218, 225, 238, 244, 260, 360, 367, 384, 391, 400, 409, 448, 452, 480, 488, 490, 509, 525, 530, 571, 574, 589, 591, 594, 604, 698, 698, 741, 753, 777, 791, 822, 822, 881, 888, 898, 905, 1015, 1018, 1030, 1037, 1037, 1066, 1086, 1146, 1179, 1180, 1189, 1201, 1205, 1222, 1243, 1248, 1283, 1286, 1375, 1377, 2833, 2905, 2931, 2935, 2983, 3009, 3126, 3167], "ζ = 1/4*": [25, 28, 39, 62, 70, 74, 83, 92, 98, 99, 105, 118, 119, 128, 132, 135, 142, 154, 169, 174, 179, 189, 202, 211, 214, 221, 229, 236, 245, 257, 361, 367, 384, 390, 401, 408, 447, 453, 481, 488, 490, 509, 525, 530, 571, 575, 589, 591, 594, 604, 698, 699, 743, 751, 777, 790, 822, 822, 881, 889, 895, 906, 1014, 1018, 1031, 1036, 1039, 1065, 1088, 1143, 1180, 1181, 1187, 1201, 1208, 1221, 1242, 1251, 1276, 1292, 1375, 1378, 2833, 2905, 2932, 2934, 2984, 3008, 3129, 3164], "ζ = 1/2": [42, 48, 55, 58, 66, 75, 81, 86, 94, 95, 105, 117, 121, 125, 130, 134, 136, 157, 171, 173, 185, 188, 201, 208, 214, 226, 229, 236, 245, 253, 362, 367, 385, 389, 403, 406, 446, 453, 481, 487, 490, 509, 525, 530, 571, 575, 589, 592, 593, 604, 698, 699, 746, 748, 778, 789, 821, 822, 881, 891, 892, 907, 1013, 1019, 1032, 1034, 1040, 1064, 1089, 1141, 1181, 1181, 1186, 1202, 1210, 1219, 1242, 1254, 1271, 1295, 1375, 1378, 2833, 2905, 2933, 2933, 2984, 3008, 3133, 3159]}}, "density_of_states": {"bin_width_cm-1": 200, "percent_of_modes": [25, 13, 16, 8, 7, 13, 9, 0, 0, 0, 0, 0, 0, 0, 5, 4]}, "mean_frequency_cm-1": 790, "mean_frequency_by_element_cm-1": {"Na": 178, "H": 1580, "P": 628, "S": 680, "O": 506}, "debye_temperature_of_the_mean_frequency_K": 1516, "widest_gap_cm-1": 1435, "branch_groups": [{"branches": 30, "range_cm-1": [0, 263], "kinetic_energy_percent": {"O": 65, "Na": 20}}, {"branches": 2, "range_cm-1": [360, 369], "kinetic_energy_percent": {"O": 93}}, {"branches": 2, "range_cm-1": [381, 391], "kinetic_energy_percent": {"O": 93}}, {"branches": 2, "range_cm-1": [399, 412], "kinetic_energy_percent": {"O": 96}}, {"branches": 2, "range_cm-1": [446, 460], "kinetic_energy_percent": {"O": 87}}, {"branches": 6, "range_cm-1": [480, 535], "kinetic_energy_percent": {"O": 74, "P": 20}}, {"branches": 2, "range_cm-1": [568, 575], "kinetic_energy_percent": {"O": 77, "S": 21}}, {"branches": 4, "range_cm-1": [589, 605], "kinetic_energy_percent": {"O": 74, "S": 19}}, {"branches": 2, "range_cm-1": [697, 719], "kinetic_energy_percent": {"H": 86, "O": 12}}, {"branches": 4, "range_cm-1": [735, 792], "kinetic_energy_percent": {"H": 92}}, {"branches": 2, "range_cm-1": [811, 835], "kinetic_energy_percent": {"H": 91}}, {"branches": 4, "range_cm-1": [878, 907], "kinetic_energy_percent": {"O": 83, "S": 12}}, {"branches": 6, "range_cm-1": [994, 1077], "kinetic_energy_percent": {"O": 63, "P": 23}}, {"branches": 2, "range_cm-1": [1086, 1149], "kinetic_energy_percent": {"O": 49, "H": 24, "P": 23}}, {"branches": 6, "range_cm-1": [1162, 1222], "kinetic_energy_percent": {"H": 53, "O": 27, "S": 13}}, {"branches": 4, "range_cm-1": [1242, 1298], "kinetic_energy_percent": {"H": 51, "O": 28, "S": 16}}, {"branches": 2, "range_cm-1": [1375, 1398], "kinetic_energy_percent": {"H": 73, "O": 14, "S": 13}}, {"branches": 2, "range_cm-1": [2833, 2906], "kinetic_energy_percent": {"H": 93}}, {"branches": 4, "range_cm-1": [2930, 3072], "kinetic_energy_percent": {"H": 93}}, {"branches": 2, "range_cm-1": [3102, 3177], "kinetic_energy_percent": {"H": 93}}], "zero_point_energy_meV_per_atom": 146.9, "vibrational_free_energy_meV_per_atom": {"50 K": 147, "100 K": 145, "200 K": 137, "298 K": 124, "600 K": 59, "1000 K": -72}, "vibrational_entropy_J_per_K_mol_atoms": {"50 K": 1.5, "100 K": 4.7, "200 K": 10.3, "298 K": 14.9, "600 K": 26.2, "1000 K": 36.5}, "isochoric_heat_capacity_J_per_K_mol_atoms": {"50 K": 3.0, "100 K": 6.1, "200 K": 10.2, "298 K": 13.2, "600 K": 18.7, "1000 K": 21.5}, "isochoric_specific_heat_at_298_K_J_per_g_K": 0.911, "mean_on_site_force_constant_N_per_m": {"Na": 50, "H": 206, "P": 1071, "S": 1289, "O": 431}, "rms_displacement_along_one_axis_at_298_K_Å": {"Na": 0.148, "H": 0.179, "P": 0.117, "S": 0.113, "O": 0.147}, "rms_displacement_along_one_axis_at_0_K_Å": {"Na": 0.071, "H": 0.132, "P": 0.05, "S": 0.048, "O": 0.07}, "rms_displacement_by_axis_at_298_K_Å": {"Na": {"a": 0.13, "b": 0.137, "c": 0.174}, "H": {"a": 0.177, "b": 0.175, "c": 0.182}, "P": {"a": 0.112, "b": 0.114, "c": 0.124}, "S": {"a": 0.096, "b": 0.112, "c": 0.129}, "O": {"a": 0.137, "b": 0.147, "c": 0.154}}}, "ground_state": {"method": "r²SCAN+rVV10", "program": "dft", "energy_above_hull_meV_per_atom": 0, "magnetic_order": "none"}, "notes_on_the_results": {"notes": ["The zone's boundary is listed only where a wave doubles the cell. The softest mode there has 64% of its kinetic energy on O, 12% on Na and 12% on P. O moves furthest.", "The displacements are rough, since they rest on long waves that slide layers, chains or molecules past one another."]}, "run_times": {"this_property": ["r²SCAN+rVV10 single point, 406 runs: from 5 s (30 atoms, 48 k-points) to 29 s (60 atoms, 24 k-points) on 16 vCPUs (AMD EPYC), summing to 1.7 h.", "r²SCAN DFPT permittivity and Born charges with their ground state (30 atoms, 36 k-points, further k-points of its own for the field's response): 15 s on 16 vCPUs (AMD EPYC).", "phonopy, phonon spectrum and thermal properties from given force constants (30 atoms): 10 s on 4 vCPUs (AMD EPYC).", "phonopy, phonon density of states from given force constants (30 atoms): 4 s on 4 vCPUs (AMD EPYC).", "phonopy, phonon dispersion from given force constants (30 atoms): 2 s on 4 vCPUs (AMD EPYC).", "Together these used 28 vCPU-hours."]}}